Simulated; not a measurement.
{"formula": "Ca3Mg2Cu2As4", "space_group": "P-3m1", "property": "Seebeck coefficient against doping and temperature", "of": {"carriers": "electrons"}, "method": {"name": "Boltzmann equation at a constant relaxation time, on HSE06's bands with spin–orbit coupling, as our own script fitted them to its levels and r²SCAN's", "program": "The DFT code and BoltzTraP2 26.3.1", "known_error": "In our tests on 16 doped crystals with gaps under 1 eV in r²SCAN, it missed 66 measured coefficients by 20 μV/K in the median, and nine in ten by under 70. Our checks add no k-points between the lines that a note describes, so a value can occasionally be off by several times what they show, above all where many bands cross near an edge, as in a supercell."}, "notes": ["Each mass is that of one parabolic band with as many electrons and the same conductivity or Seebeck coefficient. Those are of the electrons alone, and count the undoped crystal's own among them.", "The values without an axis are for grains of all orientations side by side.", "While one sign of carrier conducts, the coefficient depends on how the relaxation time changes with energy, and not on its length. The second set of values has scattering in proportion to the density of states, which in doped crystals missed measurements by more, nearly always falling short, and sometimes had the wrong sign.", "Doping only moves the Fermi level in the static crystal's bands, which is crude at 10²¹ per cm³. Phonon drag and polarons are left out, and whether the crystal can be so doped or so heated isn't calculated."], "caution": "Some of these results are doubtful; see the notes after them.", "values": {"net_doping_per_cm3": [1e+18, 1e+19, 1e+20, 1e+21], "seebeck_coefficient_microvolt_per_K": {"300 K": [-530, -333, -143, -47], "600 K": [-611, -414, -221, -92], "900 K": [-456, -474, -284, -131]}, "seebeck_coefficient_with_scattering_by_density_of_states_microvolt_per_K": {"300 K": [-500, -303, -115, 6], "600 K": [-564, -367, -171, -17], "900 K": [14, -396, -215, -49]}, "seebeck_coefficient_by_axis_microvolt_per_K": {"a": {"300 K": [-529, -331, -143, -46], "600 K": [-610, -413, -220, -91], "900 K": [-437, -473, -283, -131]}, "c": {"300 K": [-547, -348, -148, -55], "600 K": [-623, -425, -232, -95], "900 K": [-664, -487, -294, -133]}}, "conductivity_over_relaxation_time_1e18_per_ohm_m_s": {"300 K": [0.069, 0.69, 6.7, 44], "600 K": [0.061, 0.61, 5.8, 43], "900 K": [0.069, 0.52, 5.0, 40]}, "conductivity_over_relaxation_time_by_axis_1e18_per_ohm_m_s": {"a": {"300 K": [0.095, 0.94, 9.1, 58], "600 K": [0.083, 0.82, 7.9, 57], "900 K": [0.095, 0.71, 6.8, 54]}, "c": {"300 K": [0.017, 0.18, 1.9, 15], "600 K": [0.017, 0.17, 1.7, 14], "900 K": [0.017, 0.15, 1.5, 13]}}, "undoped_seebeck_coefficient_microvolt_per_K": {"600 K": 120, "900 K": 97}, "undoped_seebeck_coefficient_with_scattering_by_density_of_states_microvolt_per_K": {"600 K": 608, "900 K": 438}, "undoped_seebeck_coefficient_by_axis_microvolt_per_K": {"a": {"600 K": 161, "900 K": 130}, "c": {"600 K": -839, "900 K": -672}}, "undoped_conductivity_over_relaxation_time_1e18_per_ohm_m_s": {"600 K": 0.0017, "900 K": 0.051}, "undoped_conductivity_over_relaxation_time_by_axis_1e18_per_ohm_m_s": {"a": {"600 K": 0.0025, "900 K": 0.073}, "c": {"600 K": 0.00021, "900 K": 0.0062}}, "undoped_carriers_of_each_sign_per_cm3": {"600 K": 1.1e+16, "900 K": 3.7e+17}, "fermi_level_above_the_conduction_band_bottom_eV": {"300 K": [-0.1, -0.04, 0.04, 0.24], "600 K": [-0.25, -0.13, 0.0, 0.22], "900 K": [-0.42, -0.25, -0.06, 0.19]}, "conductivity_mass_in_electron_masses": {"300 K": [0.41, 0.41, 0.42, 0.64], "600 K": [0.46, 0.47, 0.48, 0.66], "900 K": [0.54, 0.54, 0.56, 0.7]}, "seebeck_mass_in_electron_masses": {"300 K": [1.3, 1.3, 1.2, 1.6], "600 K": [1.3, 1.2, 1.2, 1.6], "900 K": [1.4, 1.4, 1.4, 1.7]}, "highest_power_factor_over_relaxation_time_1e10_W_per_m_K2_s": {"300 K": 14, "600 K": 36, "900 K": 70}, "doping_at_that_power_factor_per_cm3": {"300 K": 8e+19, "600 K": 1e+21, "900 K": 1e+21}, "seebeck_coefficient_at_that_power_factor_microvolt_per_K": {"300 K": -161, "600 K": -92, "900 K": -131}, "with_a_coefficient_of_at_least_100_microvolt_per_K": {"highest_power_factor_over_relaxation_time_1e10_W_per_m_K2_s": {"600 K": 34}, "doping_at_that_power_factor_per_cm3": {"600 K": 7e+20}, "seebeck_coefficient_at_that_power_factor_microvolt_per_K": {"600 K": -101}}, "gap_of_these_bands_eV": 0.87}, "structure": {"cell": {"a": 4.235, "c": 15.069}, "sites": [["Ca", "1a", 0, 0, 0], ["Ca", "2c", 0, 0, 0.2604], ["Mg", "2d", "1/3", "2/3", 0.4369], ["Cu", "2d", "1/3", "2/3", 0.8689], ["As", "2d", "1/3", "2/3", 0.1302], ["As", "2d", "1/3", "2/3", 0.6195]], "relaxed_in": "r²SCAN", "starting_structure": "a calculated one, made by putting other elements into a structure from the Materials Project or the Crystallography Open Database and relaxing it with the learned potential PET-OMat"}, "ground_state": {"method": "r²SCAN", "program": "dft", "energy_above_hull_meV_per_atom": 10, "magnetic_order": "none"}, "notes_on_the_results": {"notes": ["The bands are r²SCAN's, corrected by a fit to HSE06's own levels at 49 k-points. Near the edges the fit misses a point that is left out of it by about 8 meV, on average.", "The bands have a gap of 0.87 eV, against a gap of 0.53 eV in r²SCAN with spin–orbit coupling.", "The sums count the calculated bands' states within 1.2 eV of the band edges, with BoltzTraP2's limit on the Fermi function's argument (fd._FD_XMAX) set to 60. For the second set, our script finds the mean squared velocity at each energy in bins of 0.005 meV, on up to eight randomly shifted k-meshes.", "BoltzTraP2 interpolated the bands from 1,730 k-points that symmetry leaves distinct, and misses further points near the edges by about 1 meV. The crystal's lattice planes lie up to 15.1 Å apart, so each k-point near a band edge was put on a line of 16 across the zone, at right angles to those planes. As a check, the sums were repeated with lines of half as many, and with a Fourier series that is smoother from one line to the next, each time with other random shifts. That changes the given tables of Seebeck coefficients and conductivities by 2% or less, with a coefficient's size taken as at least 86 μV/K and at most 500.", "The undoped crystal's own electrons and holes change the coefficient by 10 μV/K or more up to 10¹⁸ per cm³ at 900 K, and the second set's often at heavier doping and lower temperature too. Those values hang on the gap, and on giving electrons and holes the same relaxation time.", "The undoped values hang on the gap, and the coefficient above all on the assumption that electrons and holes have the same relaxation time. At 600 K they hold only for a perfect crystal, since a real one's defects can outnumber so few carriers. At 300 K so few carriers cross the gap that they aren't given.", "The highest power factor is sought among the dopings of 10¹⁷ to 10²¹ per cm³ that give the coefficient the carriers' own sign, and leave the Fermi level within 0.5 eV of the gap. At 600 and 900 K it is still rising at one of those limits. At 600 K its coefficient is under 100 μV/K in size, so the carriers' own conduction of heat would leave a poor thermoelectric.", "The remaining notes are on the crystal's structure and ground state.", "At its size, the gap in r²SCAN is typically 20 to 40% too narrow, by our tests, and can be under half the real one."]}, "run_times": {"this_property": ["r²SCAN+SOC single point with band energies, 9 runs (11 atoms, 98 k-points): from 8 s (bands at 7 k-points) to 57 s (bands at 59 k-points) on 16 vCPUs, summing to 4.1 min.", "Gaussian-process model of a hybrid's correction to the bands, 4 runs: 2 s each on 4 vCPUs (AMD EPYC), summing to 8 s.", "HSE06+SOC single point with band energies, 6 runs (11 atoms, 36 k-points, light settings): from 48 s to 3.0 min (both of those: bands at 6 k-points) on 32 vCPUs, summing to 12 min.", "r²SCAN+SOC single point with band energies, 15 runs (11 atoms, 98 k-points): from 32 s to 89 s (both of those: bands at 97 k-points) on 16 vCPUs (Intel Xeon), summing to 11 min.", "BoltzTraP2, band interpolation and Boltzmann transport, 3 runs (11 atoms, 8 bands): from 32 s (874 irreducible k-points) to 66 s (1,730 irreducible k-points) on 4 vCPUs (AMD EPYC), summing to 2.3 min.", "Together these used 10 vCPU-hours."]}}